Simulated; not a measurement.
{"material": "amorphous Ti₁O₁.₄₅N₀.₃₆ on monolayer MoSe₂", "family": "amorphous insulators on monolayer channels", "design": {"channel": "MoSe2", "host": "Ti", "guest": null, "share": 0.3, "nitrogen": 0.2}, "what": "one periodic stack of amorphous Ti₁O₁.₄₅N₀.₃₆ and monolayer MoSe₂, with two interfaces", "formula": "Mo12Ti45H8N18O67Se24", "method": "A stack is periodic, with one perfect trigonal prismatic sheet of 12 formula units between the two faces of a film of the insulator. The film was melted and quenched alone by the learned potential PET-MAD, with every mass set to 25 u, and four hydrogens on each face, which extra anions balance (two H₂O in an oxide). Restraints kept it within 21 Å, the anions apart, and each hydrogen on an anion near its face. That potential, with D3's dispersion, laid the sheet on the film and set the stack's height. Then r²SCAN+rVV10 relaxed its atoms for up to about eight steps at Γ, and r²SCAN at one other k-point lined up the sheet and the film's middle by the potentials at their atoms. The insulator's edges are medians over 6 cells of the glass alone, which PET-MAD quenched and r²SCAN relaxed. They are from PBE0 with 1/ε∞ of exact exchange, in one snapshot of PET-MAD's zero-point and 300 K vibrations. The sheet is cut from the 2H crystal, as r²SCAN+rVV10 relaxes that. Its edges are the free sheet's in HSE06, each moved as spin–orbit coupling moves r²SCAN's. The code is our DFT code, but for the crystal, the spin–orbit shifts and the glass's ε∞, which are VASP's.", "check_against_measurements": {"summary": "This method failed its check, against 20 barriers for holes by photoemission on MoS₂ and WS₂ of one or more layers. A change of insulator was 1.31 eV off (root mean square), where 0.5 was allowed and predicting no change gives 1.28. The values were 1.0 eV off, and the worst, one each of TiO₂ and ZnO, 2.5 eV. Three changes of channel on silica were 0.95 eV off, against 0.57. Six conduction edges by internal photoemission were from 0.4 eV too low to 1.4 eV too high. These figures are from before hydrogen was tethered to the anions in the melt. The channel's gap, which the barrier for electrons subtracts, is unchecked, as are the density, the permittivity and the bonds.", "properties": {}}, "caveats": ["The barriers rest on the dipoles of the film's faces, which the potential and the assumed amount of hydrogen set, and the standard errors leave that out. The potential feels no long-range field, and nothing keeps a film unpolarised. So a stack's barriers are for the film's middle, between faces whose own can differ by 2 eV. An insulator that is grown on a sheet may meet it quite differently, and its screening of the sheet's gap isn't included.", "A stack has a gap if r²SCAN gives it over 0.3 eV at its one k-point. The others are averaged in, and the mean is unsound if they are the majority.", "By our own rule, a cell is partly crystallised if its cations' strongest Bragg peak is over half a perfect crystal's. Glassy ones have 0.15 to 0.4 of it, and some lie between.", "The hybrid's gaps of these glasses can miss those of real films by about 2 eV either way. Silica's is 9.9 eV against a measured 8.9 (Afanas'ev and Stesmans, 2000).", "The quick quench leaves defects in some films, such as molecules of water, or silicon with under four anions."], "this_stack": {"electron_barrier_ev": -0.146, "hole_barrier_ev": 1.784, "r2scan_gap_at_one_k_point_ev": 0.432}, "mean_of_all_stacks": {"electron_barrier_ev": -0.059, "hole_barrier_ev": 1.697, "percent_with_a_gap": 100.0}, "partly_crystallised": false, "strongest_bragg_peak_of_the_cations": 0.27, "closest_pair_across_without_hydrogen": {"atoms": "Se–O", "angstrom": 3.05}, "hydrogens_on_no_anion": 0, "oxygens_with_two_or_more_hydrogens": 1, "quench_ps": 14.1, "structure_from_learned_potential": {"lattice_angstrom": [[11.46, 0.0, 0.0], [-5.73, 9.924, 0.0], [0.0, 0.0, 23.052]], "sites_fractional": [["Mo", 0.1554, 0.6552, 0.0711], ["Se", 0.8221, 0.3232, 1.0], ["Se", 0.823, 0.3221, 0.1439], ["Mo", 0.3225, 0.9898, 0.0717], ["Se", 0.9874, 0.655, 0.0002], ["Se", 0.9903, 0.6565, 0.1439], ["Mo", 0.1551, 0.1556, 0.0711], ["Se", 0.8226, 0.8217, 1.0], ["Se", 0.8229, 0.8238, 0.1439], ["Mo", 0.3234, 0.4901, 0.0709], ["Se", 0.9886, 0.156, 0.9995], ["Se", 0.989, 0.1563, 0.143], ["Mo", 0.4916, 0.823, 0.0707], ["Se", 0.156, 0.4894, 0.999], ["Se", 0.1566, 0.4896, 0.1424], ["Mo", 0.4874, 0.3209, 0.0731], ["Se", 0.1553, 0.9881, 0.0002], ["Se", 0.1559, 0.9904, 0.1433], ["Mo", 0.6555, 0.6567, 0.0726], ["Se", 0.3228, 0.3217, 0.9999], ["Se", 0.3202, 0.3228, 0.1434], ["Mo", 0.8224, 0.9893, 0.0714], ["Se", 0.4909, 0.6562, 0.9992], ["Se", 0.4884, 0.6564, 0.1435], ["Mo", 0.6557, 0.156, 0.0718], ["Se", 0.3234, 0.8233, 0.9997], ["Se", 0.3247, 0.8217, 0.1413], ["Mo", 0.8226, 0.4888, 0.0729], ["Se", 0.4889, 0.1564, 0.0002], ["Se", 0.4885, 0.1545, 0.1441], ["Mo", 0.9891, 0.8224, 0.0722], ["Se", 0.6533, 0.4871, 0.0031], ["Se", 0.6553, 0.4893, 0.1446], ["Mo", 0.9894, 0.3229, 0.0713], ["Se", 0.6571, 0.9908, 0.9993], ["Se", 0.656, 0.9892, 0.1431], ["Ti", 0.715, 0.3558, 0.4501], ["Ti", 0.9173, 0.9749, 0.7266], ["O", 0.225, 0.2991, 0.6418], ["O", 0.6123, 0.6066, 0.5289], ["N", 0.1872, 0.8518, 0.2614], ["N", 0.8293, 0.2351, 0.5156], ["Ti", 0.2058, 0.2891, 0.7255], ["O", 0.7469, 0.3559, 0.8322], ["Ti", 0.1165, 0.9015, 0.6866], ["Ti", 0.7494, 0.936, 0.3855], ["Ti", 0.9062, 0.4339, 0.7758], ["O", 0.1036, 0.5844, 0.2687], ["O", 0.3706, 0.8599, 0.4277], ["Ti", 0.8087, 0.6708, 0.7342], ["O", 0.891, 0.3775, 0.4108], ["O", 0.3811, 0.2786, 0.7097], ["O", 0.7567, 0.5557, 0.8802], ["Ti", 0.5088, 0.6307, 0.8222], ["O", 0.8226, 0.6285, 0.5845], ["O", 0.5582, 0.6705, 0.6475], ["O", 0.6903, 0.0808, 0.8455], ["O", 0.499, 0.8412, 0.6797], ["O", 0.3495, 0.6049, 0.8532], ["O", 0.1355, 0.8791, 0.3653], ["O", 0.7833, 0.0813, 0.633], ["N", 0.2042, 0.1353, 0.7802], ["N", 0.025, 0.7203, 0.6719], ["N", 0.1308, 0.6295, 0.3753], ["O", 0.9064, 0.6807, 0.3415], ["Ti", 0.8931, 0.5435, 0.6432], ["O", 0.3358, 0.9975, 0.5058], ["N", 0.8574, 0.8042, 0.4757], ["O", 0.1528, 0.1437, 0.8875], ["N", 0.4788, 0.4605, 0.8617], ["Ti", 0.3327, 0.3796, 0.576], ["O", 0.8094, 0.1228, 0.3575], ["O", 0.7989, 0.2347, 0.7474], ["Ti", 0.0753, 0.7071, 0.3107], ["O", 0.2203, 0.4689, 0.7082], ["Ti", 0.3073, 0.5871, 0.5128], ["O", 0.278, 0.3914, 0.5031], ["Ti", 0.3806, 0.145, 0.7631], ["O", 0.3803, 0.0977, 0.3896], ["Ti", 0.0655, 0.0034, 0.8324], ["O", 0.2479, 0.9412, 0.6234], ["N", 0.3334, 0.541, 0.5909], ["Ti", 0.4748, 0.2741, 0.3557], ["N", 0.5845, 0.0245, 0.5485], ["O", 0.79, 0.8012, 0.6852], ["O", 0.9476, 0.4431, 0.6964], ["O", 0.5037, 0.4212, 0.6086], ["O", 0.0412, 0.7287, 0.4528], ["O", 0.495, 0.0587, 0.7573], ["Ti", 0.6625, 0.8628, 0.6573], ["Ti", 0.6515, 0.5976, 0.6087], ["O", 0.0363, 0.9984, 0.6548], ["N", 0.4797, 0.7518, 0.4931], ["Ti", 0.963, 0.3885, 0.5557], ["N", 0.7231, 0.5237, 0.6764], ["O", 0.658, 0.5829, 0.7799], ["O", 0.9026, 0.0063, 0.8116], ["Ti", 0.6568, 0.1828, 0.7961], ["O", 0.3796, 0.6712, 0.3273], ["O", 0.4319, 0.616, 0.7505], ["N", 0.1405, 0.7797, 0.8701], ["Ti", 0.756, 0.0423, 0.5455], ["O", 0.8536, 0.5134, 0.4856], ["Ti", 0.6049, 0.4094, 0.8231], ["O", 0.7354, 0.9528, 0.7328], ["Ti", 0.2397, 0.5451, 0.79], ["Ti", 0.2064, 0.9997, 0.5493], ["Ti", 0.9141, 0.6991, 0.5141], ["O", 0.6249, 0.7534, 0.4082], ["O", 0.8103, 0.3521, 0.6062], ["O", 0.704, 0.8589, 0.5721], ["O", 0.96, 0.066, 0.5463], ["Ti", 0.168, 0.7429, 0.6076], ["O", 0.1557, 0.3814, 0.3495], ["Ti", 0.0226, 0.5535, 0.4389], ["Ti", 0.2656, 0.9533, 0.4243], ["O", 0.5944, 0.3106, 0.75], ["N", 0.7789, 0.9988, 0.4617], ["N", 0.0104, 0.1805, 0.704], ["O", 0.0651, 0.8242, 0.5556], ["O", 0.511, 0.8571, 0.796], ["N", 0.9878, 0.8635, 0.7561], ["O", 0.251, 0.9296, 0.7451], ["O", 0.5769, 0.1971, 0.3152], ["Ti", 0.4483, 0.7427, 0.3982], ["O", 0.0993, 0.4908, 0.4945], ["O", 0.6026, 0.2932, 0.5145], ["N", 0.1028, 0.8719, 0.8605], ["O", 0.3226, 0.559, 0.4279], ["O", 0.0155, 0.3012, 0.6057], ["O", 0.5495, 0.2093, 0.6343], ["Ti", 0.9635, 0.807, 0.3959], ["O", 0.216, 0.16, 0.5665], ["Ti", 0.6633, 0.7642, 0.4954], ["O", 0.3425, 0.3116, 0.3928], ["Ti", 0.4047, 0.8653, 0.7449], ["Ti", 0.4279, 0.8822, 0.508], ["O", 0.2404, 0.7111, 0.774], ["O", 0.2747, 0.7392, 0.5423], ["O", 0.6584, 0.7832, 0.8515], ["Ti", 0.2933, 0.2675, 0.8466], ["O", 0.0363, 0.2067, 0.4409], ["O", 0.661, 0.1708, 0.4271], ["O", 0.0517, 0.4601, 0.8107], ["Ti", 0.6465, 0.2124, 0.5684], ["Ti", 0.9751, 0.0199, 0.4703], ["O", 0.5758, 0.9187, 0.3581], ["O", 0.918, 0.9445, 0.3808], ["N", 0.4429, 0.2275, 0.8349], ["O", 0.9185, 0.6052, 0.7783], ["Ti", 0.3634, 0.6186, 0.6677], ["Ti", 0.8714, 0.2098, 0.4346], ["O", 0.2607, 0.7017, 0.6585], ["Ti", 0.0641, 0.1523, 0.6141], ["Ti", 0.197, 0.5496, 0.3249], ["Ti", 0.8961, 0.2421, 0.6755], ["N", 0.4424, 0.3293, 0.2839], ["Ti", 0.7053, 0.9408, 0.8144], ["Ti", 0.2302, 0.361, 0.4169], ["O", 0.0237, 0.5731, 0.5835], ["O", 0.1283, 0.0019, 0.4653], ["O", 0.6249, 0.3952, 0.3994], ["Ti", 0.5542, 0.344, 0.6746], ["Ti", 0.0982, 0.7697, 0.7906], ["O", 0.2332, 0.3669, 0.8007], ["Ti", 0.6324, 0.1037, 0.3554], ["H", 0.3809, 0.3678, 0.2779], ["H", 0.2293, 0.9503, 0.2721], ["H", 0.4856, 0.3245, 0.2464], ["H", 0.2365, 0.8386, 0.2279], ["H", 0.4893, 0.4735, 0.9059], ["H", 0.2061, 0.7953, 0.9029], ["H", 0.7489, 0.6212, 0.9039], ["H", 0.8211, 0.5362, 0.8983]]}, "structure_after_r2scan": {"lattice_angstrom": [[11.46, 0.0, 0.0], [-5.73, 9.924, 0.0], [0.0, 0.0, 23.052]], "sites_fractional": [["Mo", 0.1397, 0.6128, 0.0719], ["Se", 0.8067, 0.2806, 0.0004], ["Se", 0.8078, 0.2802, 0.1449], ["Mo", 0.3072, 0.9473, 0.0726], ["Se", 0.9726, 0.613, 0.0002], ["Se", 0.9748, 0.6148, 0.1447], ["Mo", 0.1397, 0.1141, 0.0718], ["Se", 0.8072, 0.7807, 0.0006], ["Se", 0.8077, 0.7809, 0.1445], ["Mo", 0.3077, 0.4486, 0.0721], ["Se", 0.9729, 0.1136, 0.9998], ["Se", 0.9739, 0.114, 0.1445], ["Mo", 0.4754, 0.7809, 0.0719], ["Se", 0.1403, 0.4467, 0.9996], ["Se", 0.1404, 0.4471, 0.1442], ["Mo", 0.4736, 0.2794, 0.0739], ["Se", 0.141, 0.948, 0.0005], ["Se", 0.1403, 0.9481, 0.1443], ["Mo", 0.6405, 0.6133, 0.0729], ["Se", 0.3098, 0.282, 0.001], ["Se", 0.3049, 0.2807, 0.1442], ["Mo", 0.8073, 0.9477, 0.0724], ["Se", 0.4755, 0.6147, 0.0002], ["Se", 0.474, 0.6142, 0.1447], ["Mo", 0.6403, 0.1137, 0.0728], ["Se", 0.3078, 0.7806, 0.0002], ["Se", 0.3075, 0.7786, 0.1431], ["Mo", 0.8073, 0.447, 0.0731], ["Se", 0.4739, 0.1142, 0.0007], ["Se", 0.4732, 0.1121, 0.1456], ["Mo", 0.9743, 0.7807, 0.0723], ["Se", 0.6385, 0.444, 0.002], ["Se", 0.6411, 0.4473, 0.1455], ["Mo", 0.9739, 0.2803, 0.0722], ["Se", 0.6413, 0.9484, 0.0], ["Se", 0.6406, 0.947, 0.1447], ["Ti", 0.7148, 0.3691, 0.4475], ["Ti", 0.9205, 0.9829, 0.7261], ["O", 0.2272, 0.3056, 0.6418], ["O", 0.6112, 0.6176, 0.53], ["N", 0.2425, 0.8651, 0.2726], ["N", 0.8338, 0.2439, 0.5151], ["Ti", 0.2111, 0.2968, 0.7258], ["O", 0.7542, 0.3761, 0.8304], ["Ti", 0.1226, 0.9119, 0.6867], ["Ti", 0.7502, 0.947, 0.3856], ["Ti", 0.9111, 0.4475, 0.775], ["O", 0.1139, 0.5956, 0.2694], ["O", 0.368, 0.8673, 0.428], ["Ti", 0.8393, 0.6906, 0.7278], ["O", 0.893, 0.3889, 0.4102], ["O", 0.3855, 0.2944, 0.7115], ["O", 0.7507, 0.5771, 0.8837], ["Ti", 0.504, 0.6554, 0.8258], ["O", 0.8231, 0.635, 0.5816], ["O", 0.5554, 0.6788, 0.649], ["O", 0.6991, 0.0929, 0.8469], ["O", 0.4975, 0.8459, 0.6853], ["O", 0.3423, 0.6141, 0.8566], ["O", 0.1371, 0.8954, 0.3634], ["O", 0.7847, 0.0892, 0.6345], ["N", 0.2103, 0.147, 0.7798], ["N", 0.0181, 0.7288, 0.6716], ["N", 0.1356, 0.643, 0.3754], ["O", 0.916, 0.6923, 0.339], ["Ti", 0.8877, 0.5487, 0.6412], ["O", 0.3352, 0.0063, 0.505], ["N", 0.8574, 0.8162, 0.4752], ["O", 0.1627, 0.1571, 0.8879], ["N", 0.4844, 0.4792, 0.8576], ["Ti", 0.3338, 0.3907, 0.5757], ["O", 0.8088, 0.132, 0.3575], ["O", 0.8014, 0.2418, 0.7488], ["Ti", 0.09, 0.7211, 0.3102], ["O", 0.2245, 0.4779, 0.7087], ["Ti", 0.306, 0.5965, 0.5123], ["O", 0.2828, 0.4041, 0.5017], ["Ti", 0.3892, 0.1582, 0.7645], ["O", 0.3825, 0.1054, 0.3898], ["Ti", 0.071, 0.0191, 0.834], ["O", 0.2525, 0.9539, 0.6223], ["N", 0.3298, 0.5496, 0.5906], ["Ti", 0.472, 0.2806, 0.3553], ["N", 0.5856, 0.0352, 0.5471], ["O", 0.7965, 0.8078, 0.6777], ["O", 0.9452, 0.4497, 0.6959], ["O", 0.5016, 0.4316, 0.6085], ["O", 0.0466, 0.7447, 0.4513], ["O", 0.4993, 0.0644, 0.765], ["Ti", 0.6687, 0.8678, 0.6589], ["Ti", 0.6576, 0.6082, 0.6128], ["O", 0.0438, 0.0094, 0.653], ["N", 0.4772, 0.7596, 0.4921], ["Ti", 0.9649, 0.396, 0.5568], ["N", 0.7183, 0.5275, 0.6723], ["O", 0.6838, 0.5904, 0.7754], ["O", 0.9092, 0.0205, 0.8133], ["Ti", 0.6635, 0.1959, 0.7997], ["O", 0.3861, 0.6803, 0.3271], ["O", 0.4329, 0.6238, 0.7541], ["N", 0.1487, 0.7994, 0.8758], ["Ti", 0.7577, 0.0517, 0.5449], ["O", 0.8534, 0.5308, 0.4796], ["Ti", 0.6176, 0.4352, 0.8188], ["O", 0.735, 0.948, 0.7361], ["Ti", 0.2379, 0.5489, 0.7911], ["Ti", 0.2102, 0.0102, 0.5516], ["Ti", 0.9161, 0.713, 0.5129], ["O", 0.6249, 0.7651, 0.4079], ["O", 0.8105, 0.3592, 0.6046], ["O", 0.7, 0.8692, 0.5711], ["O", 0.9593, 0.0751, 0.546], ["Ti", 0.1596, 0.7474, 0.6086], ["O", 0.1565, 0.3888, 0.3486], ["Ti", 0.0238, 0.5653, 0.4384], ["Ti", 0.265, 0.9602, 0.4242], ["O", 0.5967, 0.3153, 0.7478], ["N", 0.7794, 0.0107, 0.4614], ["N", 0.0127, 0.1876, 0.7051], ["O", 0.0673, 0.8343, 0.555], ["O", 0.5181, 0.8572, 0.8036], ["N", 0.9966, 0.8796, 0.7554], ["O", 0.2568, 0.9375, 0.7445], ["O", 0.5765, 0.2077, 0.3146], ["Ti", 0.4508, 0.7545, 0.3981], ["O", 0.0994, 0.5007, 0.4936], ["O", 0.6077, 0.3078, 0.513], ["N", 0.1013, 0.8826, 0.8612], ["O", 0.3173, 0.5673, 0.4259], ["O", 0.0175, 0.3109, 0.6076], ["O", 0.5476, 0.2169, 0.6315], ["Ti", 0.9665, 0.8179, 0.3933], ["O", 0.2159, 0.1707, 0.5645], ["Ti", 0.6607, 0.7709, 0.4966], ["O", 0.3418, 0.3184, 0.3924], ["Ti", 0.4145, 0.8733, 0.7504], ["Ti", 0.4266, 0.8914, 0.5089], ["O", 0.2487, 0.7224, 0.7758], ["O", 0.2745, 0.7489, 0.5423], ["O", 0.6736, 0.7918, 0.8544], ["Ti", 0.303, 0.2822, 0.8463], ["O", 0.0369, 0.2173, 0.4398], ["O", 0.6625, 0.183, 0.4264], ["O", 0.0528, 0.4623, 0.8098], ["Ti", 0.6468, 0.2224, 0.5671], ["Ti", 0.9777, 0.0303, 0.4697], ["O", 0.5739, 0.93, 0.3599], ["O", 0.9158, 0.952, 0.3792], ["N", 0.4491, 0.2423, 0.8344], ["O", 0.939, 0.6239, 0.7814], ["Ti", 0.3627, 0.6298, 0.668], ["Ti", 0.8727, 0.2213, 0.4339], ["O", 0.2559, 0.7058, 0.6574], ["Ti", 0.0651, 0.1591, 0.6138], ["Ti", 0.2043, 0.5598, 0.3266], ["Ti", 0.8963, 0.2477, 0.677], ["N", 0.4295, 0.3239, 0.2826], ["Ti", 0.7167, 0.95, 0.8182], ["Ti", 0.2303, 0.3699, 0.4168], ["O", 0.0214, 0.5794, 0.5812], ["O", 0.1283, 0.0133, 0.4637], ["O", 0.624, 0.407, 0.3968], ["Ti", 0.5536, 0.3524, 0.673], ["Ti", 0.1108, 0.7886, 0.7931], ["O", 0.2376, 0.377, 0.8007], ["Ti", 0.6322, 0.1146, 0.355], ["H", 0.3627, 0.3558, 0.276], ["H", 0.2798, 0.9647, 0.2797], ["H", 0.4738, 0.3193, 0.2454], ["H", 0.3003, 0.8491, 0.2441], ["H", 0.499, 0.4911, 0.9018], ["H", 0.246, 0.8485, 0.8911], ["H", 0.7527, 0.6631, 0.879], ["H", 0.8434, 0.5965, 0.8819]]}, "definitions": "The barrier for holes is the channel's valence edge less the insulator's, and that for electrons is the insulator's conduction edge less the channel's. By our own rule, the glass's valence edge passes over one filled level for every 20 anions, which in oxides usually puts it 0.2 to 0.7 eV under the highest, and with nitrogen can put it further. Its conduction edge passes over up to as many empty levels that are spread over fewer than ten atoms.", "run_times": ["r²SCAN and HSE06 on the channel in our DFT code, 2 runs (3 to 12 atoms): 10 to 58 s each on 16 vCPUs (AMD EPYC).", "melt, quench and vibrations of the glass with PET-MAD, 6 runs (107 atoms): 2,569 to 3,257 s each on 4 vCPUs (AMD EPYC).", "r²SCAN relaxation of the glass in our DFT code, 6 runs (107 atoms): 249 to 757 s each on 16 vCPUs (AMD EPYC).", "levels of the glass in our DFT code, once with HSE06 and twice with dielectric-dependent PBE0, 6 runs (107 atoms): 299 to 1,063 s each on 16 vCPUs (AMD EPYC, Intel Xeon).", "melt and quench of the film with PET-MAD, 16 runs (138 atoms): 1,024 to 2,272 s each on 4 vCPUs (AMD EPYC, Intel Xeon).", "relaxation of the sheet on the film with PET-MAD and D3, 16 runs (174 atoms): 271 to 830 s each on 4 vCPUs (AMD EPYC, Intel Xeon).", "r²SCAN+rVV10 relaxation of the stack in our DFT code, 16 runs (174 atoms): 95 to 164 s each on 16 vCPUs (AMD EPYC, Intel Xeon)."]}